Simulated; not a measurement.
{"film": "Ir", "face": "Ir(111)", "precursor": "Ir(EtCp)(CO)2", "co_reactants": ["CH3OH"], "abbreviations": {"EtCpH": "1-ethylcyclopentadiene, C7H10", "EtCp": "ethylcyclopentadienyl, C7H9"}, "about": "A calculated cycle of thermal atomic layer deposition (ALD), in growth on one face of the film itself, so it says nothing of nucleation on another material. Its values are calculated, and use a measurement only where they say so. The precursor and the process may never have been tried, and volatility wasn't calculated. * marks an adsorbed species, (g) a gas and (s) a solid. Formulas show which atoms are joined, and no multiple bonds.", "caveat": "In rev-vdW-DF2's tests of this slab with Cl, CO and an adatom, a finer k-mesh than the energies' moved an energy of adsorption by up to 0.02 eV (1.0%), a wider cell (where the site was the same) by 0.05 eV (2.3%), and more held layers by 0.06 eV (2.9%), where the percentages are of those energies' mean size.", "series": ["Thermal ALD on Ir(111) with CH3OH, in which the metal's precursor changes", "Thermal ALD on Ir(111) from Ir(EtCp)(CO)2, in which the co-reactant changes", "Thermal ALD from Ir(EtCp)(CO)2 and CH3OH, in which the film or its face changes"], "conditions": "Ir(EtCp)(CO)2 at 10 Pa for 2 s, then CH3OH at 100 Pa for 10 s, each followed by 5 s in vacuum.", "method": {"slab": "The slab was cut from the crystal at rev-vdW-DF2's lattice (a = 3.859 Å), and is 11.1 Å thick, with its lowest 67% of atoms held.", "dft": "Plane-wave PAW DFT in our DFT code. Each adsorbed fragment and each step was calculated alone on a slab about 11 to 14 Å wide. Learned potentials proposed poses and paths, and rev-vdW-DF2 gave the structures and the adsorbates' harmonic vibrations. r²SCAN+rVV10, optB88-vdW and RPBE are single points on those. optB88-vdW is close kin to rev-vdW-DF2, so their agreement shows little. RPBE has no dispersion, and can leave a molecule unbound on those structures, which acts as a false barrier to its landing, so its kinetics means little for bulky precursors.", "network": "The steps were listed by rule: the loss of each ligand, the scissions of small fragments, chosen transfers of H and of ligands, and the ways to volatile products. A step outside that list may be faster. A metal complex or silane that any of our cycles doses is taken only in the pose in which it lands, even where a step makes it on the face. Some have a form that is lower by 0.2 to about 2 eV, so such a step can be far too slow. A larger ligand breaks down only by the one or two routes that a rough search with the learned potential PET-MAD found easiest, and takes H in one order. That choice matters: for one Ru precursor, adding other cycles' carbon fragments cut the growth 7 to 600 times, and the precursor's own deposition thousands of times.", "rates": "Harmonic transition-state theory, on the adsorbates' own modes less a saddle's lowest, with those under 50 cm⁻¹ raised to that, and ideal gases with their full entropy. There's no tunnelling, and equivalent paths count once. Diffusion and a molecule's landing in its adsorbed state are assumed to have no barrier. An atom joins or leaves a solid, with no barrier, as a bare adatom. On a flat face a lone one usually lies well above the solid, so the last ligand may leave more easily at a real step or island. A metal atom can also do so with one of the face's O, as at a kink, and in a further run with one halogen. Either can give etching, which may or may not be real. Where DFT's layers of a compound film's own elements, or of Al or Zn, gather into islands, atoms also pass straight between those and the solids, which can speed etching as well as growth, though a step's values are a lone adatom's. Other atoms first have to leave theirs.", "simulation": "Our own mean-field rate equations, with 15 sites a nm² and nothing fitted to measurements, ran from the clean face for up to 100 cycles. Residues can go on building up for thousands, so even a growth that isn't marked as still changing may later fall, or stop. By-products never return, one with a metal, Si or B but no C or H leaves no faster than its vapour pressure in that functional allows (where it isn't also a reactant, and the calculated solids and 100 Pa of O2 can make it up; RPBE's is often many powers of ten above the others', and can give false etching), and the face keeps its structure. In a cycle, residues stay on top and block the face, and a solid that their chemical potentials favour is only noted. The precursor was also run by itself, on the steps that all its cycles on this face share, and once more with its metal's carbides, nitrides, oxides and phosphides free to grow and one atomic layer of the film within reach. Any carbon of its own can also become graphite, with no barrier, in a third such run, and in no other. In those three its own O, and its N except on a nitride, are crowded as its other fragments are. No other solid has a surface of its own, so the model can miss the growth of an oxide that ends a real window. The cycles ended sooner only where they repeated exactly, or were very slow to integrate. Any others are marked as still changing if their deposit varied by over 5% plus 0.005 atoms a nm² in the last 30, unless they swing. A swing's mean can depend on the time steps. Bare foreign adatoms that are under 1e-20 a site name no solid, unless the face also holds islands of them, or bare carbon chains.", "crowding": "A fragment's binding weakens as in DFT's layers of it, or of one with the same two or more atoms other than H, and steeply beyond the densest, which a small cell can make too sharp for a large ligand. Any other, and NH3, is raised by the layer's spreading pressure times its van der Waals footprint, and if it's volatile by at most its binding. Any attraction in DFT's layers is left out, unless single atoms gather into islands. A gas with a calculated vapour pressure counts as volatile above 1e-4 Pa, a sharp switch that can itself start or stop the growth. Only this cycle's own layers lend their curves, so another cycle on this face may crowd the same fragment differently. A molecule that may lie on top of the layer takes almost no room, so one that evaporates slowly can pile up past a layer. A metal complex's saddle is raised as its reactants are, and any other by the mean of its two sides. There are no hydrogen bonds between unlike species, so NH3 and H2O are hindered too much. In 5678 of our rev-vdW-DF2 calculations of a fragment or a saddle in a layer of another, made after this rule was chosen, the mean rise was 0.52 eV, and 0.80 eV by this rule, whose mean error was 0.50 eV (77% of the rises' mean size). 40% of those layers were of O, CO, Cl or F, and 75% on pure metals. A full layer can jam, since a step's products need their whole size in it, which can give a false lack of growth. Growth can be very sensitive to those sizes: making one residue 7% smaller cut one cycle's a hundredfold, and giving fragments that differ only in H their own sizes, in place of one, moved some onsets by over 200 K, in several functionals alike. The model also assumes that H crowds only H, that bare metal atoms crowd only each other, that a co-reactant's own O, N, halogen, Si, B, Al or Zn species crowd only each other (but for O beside a halide or oxide precursor), and that all the rest crowd each other. In DFT's layers those groups do crowd each other. The assumption stands in for a real layer's defects and for reactions on top of it, so the groups' amounts can add up to more than a real face holds. One further run has a single group. Where a layer was calculated in two cells, and its lone fragment binds more strongly in the wider one than in the narrower, that gain counts as part of the crowding here, also for the fragments that take its curve, and so isn't in the printed steps."}, "checks_against_measurements": ["This model missed our pass mark against published processes (70% of each outcome right, and temperatures within 50 K, better than guessing their median and 75% in order). So did an earlier version, whose cases guided its changes. It ran at its own doses, on flat faces, and is fitted to no case, but wasn't built blind to any. Growth counted, self-limited or not, at any temperature that the paper tried, unless one foreign solid stayed favoured. The figures are rev-vdW-DF2's. Its new cases are too few for a pass. Of 6 processes that grew the metal, it grew it in 3, but all of those are just old cases with one more dose. In 6 that grew an oxide or a nitride, it grew no metal, but nothing else either. For 7 precursors, its temperatures of decomposition were a mean 219 K from the published ones (42% of the absolute temperature; +162 K with its sign), or 120 K (23%; +40 K) if their carbon can become graphite, against 85 K for guessing their median. Many of the published ones are only upper bounds, and one is disputed. On the old cases, which are no test of the changes, it grew the metal in 19 of the 24 that did (RPBE in 4, and rev-vdW-DF2 in 2 if every adsorbate crowds every other), and wrongly in 3 of the 11 that didn't. It was off by 78 K (16%; +58 K) in 18 lowest reported temperatures of growth, against 47 K for guessing, and by 267 K (50%; +255 K) in 8 of decomposition, or 126 K (24%; +37 K) with graphite, against 86 K. Temperatures outside 50 to 650 °C count as those ends, and without graphite 9 of the 15 precursors didn't decompose below 650 °C. Most of the processes that grew the metal burn the ligands of Ru, Rh or Ir, and none confirms the model's growth from a chloride, or of a silicide or an aluminide.", "Against the tabulated enthalpies of 26 whole reactions of 12 precursors (halides, carbonyls and RuO₄), for each molecule of precursor, the mean absolute error was 1.57 eV (47% of the mean size) in rev-vdW-DF2, 1.59 (47%) in r²SCAN+rVV10, 1.94 (57%) in optB88-vdW and 1.76 (52%) in RPBE. Every one was too far uphill in every method, so the methods' spread doesn't show this error. VASP repeated three of them in all but RPBE, and was a further 0.05 to 0.36 eV uphill (2% to 13% of the error). In rev-vdW-DF2, 93 differences between them of over 0.3 eV (5.1 on average) were 15% off, and 95% had the right sign. So rev-vdW-DF2 missed our pass mark (0.5 eV and 15%). For 3 that burn two precursors' ligands, the mean absolute error was 5.53 eV (8.9% of the mean size) in rev-vdW-DF2, 4.46 (7.1%) in r²SCAN+rVV10, 5.67 (9.1%) in optB88-vdW and 4.88 (7.8%) in RPBE. So rev-vdW-DF2 missed our pass mark (the same).", "Against 15 barriers of small molecules on Ru, Rh, Ir and NiAl, derived from measurements (three are those of functionals that match molecular beams, one of them RPBE), the mean absolute error was 0.41 eV (46% of the mean size) in rev-vdW-DF2, 0.50 (55%) in r²SCAN+rVV10, 0.35 (39%) in optB88-vdW and 0.16 (18%) in RPBE. On average rev-vdW-DF2 put the 7 from the gas 0.56 eV (77%) too low, the 5 splittings on the surface 0.29 eV (31%) too low and the 3 recombinations 0.28 eV (22%) too high. In rev-vdW-DF2, 29 differences between them of over 0.2 eV (0.87 on average) were 58% off, and 86% had the right sign. So rev-vdW-DF2 missed our pass mark (0.2 eV and 25%, with differences under 50% off and 85% right in sign). RPBE met it. Trends between faces are barely tested. No measured case had a halogen, a precursor or a large ligand, or was on Mo or a silicide.", "Against 9 binding energies of H, O and small molecules on Ru, Rh and Ir, derived from measurements, the mean absolute error was 0.33 eV (29% of the mean size) in rev-vdW-DF2, 0.49 (43%) in r²SCAN+rVV10, 0.33 (29%) in optB88-vdW and 0.29 (25%) in RPBE. In rev-vdW-DF2, all of them were too strong. RPBE's error is mostly that of NH₃ and two alkanes, which it binds too weakly or not at all. In rev-vdW-DF2, 7 differences between them of over 0.2 eV (0.61 on average) were 25% off, and 100% had the right sign. So rev-vdW-DF2 missed our pass mark (0.2 eV and 25%, with differences under 50% off and 85% right in sign). Trends between faces are barely tested. No measured case had a halogen, a precursor or a large ligand, or was on Mo or a compound."], "this_network": {"fragments": 71, "steps": {"with a saddle": 95, "with no saddle on their lowest proposed path": 1, "with an estimated top": 2}, "layers": 11}, "how_steps_are_given": "Each functional's list is the reaction energy and the barrier (electronic, in eV), and log10 of the rate constant per second at 200, 300 and 400 °C. All are for the bare face, and count from reactants that lie apart, so crowding changes them. A rate is the constant times each reactant's coverage, and a landing's is for one site at its dose's pressure. The bonds and the prefactor are rev-vdW-DF2's, and the prefactor goes with the electronic barrier at 300 °C. The lists of fastest steps rank only scissions, chosen transfers and desorption, and not additions or most other reverse steps, which may be faster.", "cycle": {"simulation": "rev-vdW-DF2's at 325 °C", "outcome": "self-limited growth, with solid C favoured", "its last cycle's balance for each Ir atom, to two figures, without traces but with side reactions, which an endless supply of gas can make huge": "Ir(EtCp)(CO)2(g) → Ir(s) + cyclo[C(CHCH3)CHCHCHCH](g) + 2 CO(g) + 0.54 H2(g)", "doubt": "For its gases to leave at 325 °C, the model's crowding has to weaken their binding: cyclo[C(CHCH3)CHCHCHCH]'s by at least 1.2 eV. On a real face they may stay, or react in another way.", "route": "One closed route along that cycle's net flows, for one unit of Ir. Others run beside it, so its net reaction needn't be the balance. On balance this route takes up no CH3OH.", "net": {"reaction": "Ir(EtCp)(CO)2(g) → Ir(s) + cyclo[C(CHCH3)CHCHCHCH](g) + 2 CO(g) + 1/2 H2(g)", "electronic energy, and free energy at 200, 300 and 400 °C with each gas at 1 bar, in eV": {"rev-vdW-DF2": [2.37, 0.34, -0.03, -0.39], "r²SCAN+rVV10": [2.62, 0.59, 0.22, -0.14], "optB88-vdW": [2.28, 0.25, -0.11, -0.48], "RPBE": [2.29, 0.26, -0.11, -0.47]}, "agreement": "The functionals disagree on the sign at 300 °C, where they differ by up to 0.33 eV, or 281% of its mean size.", "by_other_methods": {"about": "Enthalpy at 298 K, partly from measurement. The gases and the solid's free atoms are in each method, in Gaussians, with rev-vdW-DF2's vibrations. The atoms condense by their elements' measured enthalpies of sublimation (CRC Handbook, 2000), and a compound forms from its elements in rev-vdW-DF2. It has no spin–orbit coupling, whose lowering of a heavy atom would put deposition further downhill. No rate or simulation uses it. Against the tabulated enthalpies of 12 reductions of gaseous halides and oxides by H₂, the mean absolute error was 0.46 eV (20% of the mean size) in ωB97M-V, 0.55 (23%) in ωB97M(2) and 0.35 (15%) in CCSD(T). So ωB97M-V missed our pass mark (0.5 eV and 15%). On the 26 reactions by which the slabs' methods were checked, the mean absolute error was 0.72 eV (21% of the mean size) in ωB97M-V, 0.85 (25%) in ωB97M(2) and 0.32 (9.4%) in CCSD(T). On the 3 that burn ligands, the mean absolute error was 1.68 eV (2.7% of the mean size) in ωB97M-V, 1.68 (2.7%) in ωB97M(2) and 0.32 (2.1%) in CCSD(T) (on the 1 that gave a value). No scored case had Rh or Ir.", "enthalpy_at_25_°C_eV": {"CCSD(T)": 2.09, "ωB97M-V": 1.91, "ωB97M(2)": 2.76}}}, "doses": [{"dose": "Ir(EtCp)(CO)2", "sum": "Ir(EtCp)(CO)2(g) → Ir(s) + cyclo[C(CHCH3)CHCHCHCH](g) + 2 CO(g) + 1/2 H2(g)", "steps": [{"step": "Ir(EtCp)(CO)2(g) → Ir(EtCp)(CO)2*", "rev-vdW-DF2": [-3.63, 0.0, 3.6, 3.6, 3.6], "r²SCAN+rVV10": [-4.21, 0.0, 3.6, 3.6, 3.6], "optB88-vdW": [-3.58, 0.0, 3.6, 3.6, 3.6], "RPBE": [-1.08, 0.0, 3.6, 3.6, 3.6]}, {"step": "Ir(EtCp)(CO)2* → Ir(EtCp)(CO)* + CO*", "rev-vdW-DF2": [-0.57, 0.19, 10.5, 10.9, 11.3], "r²SCAN+rVV10": [-0.64, 0.17, 10.7, 11.2, 11.4], "optB88-vdW": [-0.61, 0.15, 11.0, 11.3, 11.6], "RPBE": [-1.18, 0.0, 13.0, 13.1, 13.1], "bonds_at_the_saddle": "Ir–C 2.38 Å", "log10_prefactor": 12.6}, {"step": "Ir(EtCp)(CO)* → Ir(EtCp)* + CO*", "rev-vdW-DF2": [-0.27, 0.07, 12.0, 12.1, 12.2], "r²SCAN+rVV10": [-0.31, 0.04, 12.3, 12.3, 12.4], "optB88-vdW": [-0.29, 0.05, 12.1, 12.2, 12.3], "RPBE": [-0.48, 0.05, 12.2, 12.3, 12.3], "bonds_at_the_saddle": "Ir–C 2.48 Å", "log10_prefactor": 12.7}, {"step": "Ir(EtCp)* → Ir(cyclo[C(CHCH3)CHCHCHCH])* + H*", "rev-vdW-DF2": [0.16, 0.78, 5.8, 7.0, 7.9], "r²SCAN+rVV10": [0.04, 0.83, 5.3, 6.6, 7.5], "optB88-vdW": [0.23, 0.81, 5.5, 6.8, 7.7], "RPBE": [0.61, 0.95, 4.0, 5.5, 6.6], "bonds_at_the_saddle": "C–H 1.87 Å", "log10_prefactor": 13.9}, {"step": "Ir(cyclo[C(CHCH3)CHCHCHCH])* → Ir* + cyclo[C(CHCH3)CHCHCHCH]*", "rev-vdW-DF2": [-0.03, 0.7, 2.7, 4.2], "r²SCAN+rVV10": [-0.05, 1.29, -0.6, 1.7, 3.3], "optB88-vdW": [0.04, 0.7, 2.7, 4.2], "RPBE": [0.49, -5.0, -2.0, 0.2], "bonds_at_the_saddle": "Ir–C 2.68 Å", "log10_prefactor": 13.0}, {"step": "cyclo[C(CHCH3)CHCHCHCH]* → cyclo[C(CHCH3)CHCHCHCH](g)", "rev-vdW-DF2": [3.68, 3.68, -19.0, -12.3, -7.5], "r²SCAN+rVV10": [4.26, 4.26, -25.1, -17.3, -11.8], "optB88-vdW": [3.48, 3.48, -16.8, -10.5, -6.0], "RPBE": [1.67, 1.67, 2.4, 5.4, 7.5], "log10_prefactor": 20.1}, {"step": "CO* → CO(g)", "times": "2", "rev-vdW-DF2": [2.18, 2.18, -6.5, -2.7, 0.0], "r²SCAN+rVV10": [2.43, 2.43, -9.2, -4.8, -1.8], "optB88-vdW": [2.13, 2.13, -6.0, -2.3, 0.4], "RPBE": [1.8, 1.8, -2.5, 0.7, 2.9], "log10_prefactor": 16.5}, {"step": "2 H* → H2*", "times": "1/2", "rev-vdW-DF2": [0.96, 1.01, 4.0, 6.0, 7.3], "r²SCAN+rVV10": [1.18, 1.19, 2.2, 4.4, 6.0], "optB88-vdW": [0.88, 0.95, 4.7, 6.5, 7.8], "RPBE": [0.77, 0.93, 4.9, 6.7, 7.9], "bonds_at_the_saddle": "H–H 0.76 Å", "log10_prefactor": 14.9}, {"step": "H2* → H2(g)", "times": "1/2", "rev-vdW-DF2": [0.05, 0.05, 11.1, 11.0, 11.0], "r²SCAN+rVV10": [0.06, 0.06, 11.0, 10.9, 10.9], "optB88-vdW": [0.06, 0.06, 11.0, 10.9, 10.9], "RPBE": [-0.02, 0.0, 11.8, 11.6, 11.5], "log10_prefactor": 11.4}, {"step": "Ir* → Ir(s)", "reaction_energy_eV": {"rev-vdW-DF2": -1.83, "r²SCAN+rVV10": -1.93, "optB88-vdW": -1.73, "RPBE": -1.72}}]}]}, "competing_reactions": {"fastest_steps_of_each_reactant_and_ligand": {"Ir(EtCp)(CO)2*": [{"step": "Ir(EtCp)(CO)2* → Ir(EtCp)(CO)* + CO*", "values": "as above"}, {"step": "Ir(EtCp)(CO)2* → Ir(CO)2* + (EtCp)*", "rev-vdW-DF2": [-0.22, 0.39, 9.1, 9.9, 10.4], "r²SCAN+rVV10": [-0.24, 0.41, 9.0, 9.7, 10.2], "optB88-vdW": [-0.21, 0.43, 8.7, 9.5, 10.0], "RPBE": [-0.48, 0.29, 10.2, 10.7, 11.1], "bonds_at_the_saddle": "Ir–C 2.39 Å", "log10_prefactor": 13.3}, {"step": "Ir(EtCp)(CO)2* → Ir(cyclo[C(CHCH3)CHCHCHCH])(CO)2* + H*", "rev-vdW-DF2": [-0.65, 0.57, 8.7, 9.5, 10.0], "r²SCAN+rVV10": [-0.85, 0.61, 8.2, 9.1, 9.7], "optB88-vdW": [-0.53, 0.59, 8.5, 9.3, 9.9], "RPBE": [-0.44, 0.62, 8.2, 9.0, 9.7], "bonds_at_the_saddle": "C–H 1.59 Å", "log10_prefactor": 14.5}, {"step": "Ir(EtCp)(CO)2* → Ir(EtCp)(CO)2(g)", "rev-vdW-DF2": [3.63, 3.63, -19.4, -12.6, -7.9], "r²SCAN+rVV10": [4.21, 4.21, -25.5, -17.7, -12.2], "optB88-vdW": [3.58, 3.58, -18.7, -12.1, -7.4], "RPBE": [1.08, 1.08, 7.8, 9.8, 11.2], "log10_prefactor": 19.4}], "CH3OH*": [{"step": "CH3OH* → CH3OH(g)", "rev-vdW-DF2": [0.71, 0.71, 9.6, 10.7, 11.4], "r²SCAN+rVV10": [0.9, 0.9, 7.5, 9.0, 10.0], "optB88-vdW": [0.73, 0.73, 9.4, 10.5, 11.3], "RPBE": [0.04, 0.04, 13.0, 13.1, 13.1], "log10_prefactor": 16.9}, {"step": "CH3OH* → CH2OH* + H*", "rev-vdW-DF2": [-0.22, 0.72, 6.8, 7.9, 8.7], "r²SCAN+rVV10": [-0.32, 0.75, 6.5, 7.7, 8.5], "optB88-vdW": [-0.16, 0.81, 5.9, 7.1, 8.1], "RPBE": [-0.01, 0.75, 6.5, 7.7, 8.5], "bonds_at_the_saddle": "C–H 1.53 Å", "log10_prefactor": 14.3}, {"step": "CH3OH* → CH3O* + H*", "rev-vdW-DF2": [0.16, 0.7, 6.9, 7.8, 8.5], "r²SCAN+rVV10": [0.09, 0.77, 6.2, 7.2, 8.0], "optB88-vdW": [0.17, 0.73, 6.6, 7.6, 8.3], "RPBE": [0.36, 0.81, 5.7, 6.9, 7.7], "bonds_at_the_saddle": "O–H 1.46 Å", "log10_prefactor": 14.0}], "(EtCp)*": [{"step": "(EtCp)* → cyclo[C(CHCH3)CHCHCHCH]* + H*", "rev-vdW-DF2": [-0.56, 0.42, 9.7, 10.3, 10.8], "r²SCAN+rVV10": [-0.69, 0.35, 10.5, 10.9, 11.3], "optB88-vdW": [-0.5, 0.51, 8.7, 9.5, 10.0], "RPBE": [-0.36, 0.56, 8.2, 9.0, 9.7], "bonds_at_the_saddle": "C–H 1.39 Å", "log10_prefactor": 14.0}], "CO*": [{"step": "CO* → CO(g)", "values": "as above"}, {"step": "CO* → C* + O*", "rev-vdW-DF2": [1.25, 3.12, -20.5, -14.8, -10.8], "r²SCAN+rVV10": [1.18, 3.24, -21.8, -15.9, -11.8], "optB88-vdW": [1.36, 3.23, -21.7, -15.8, -11.7], "RPBE": [1.66, 3.49, -24.5, -18.1, -13.6], "bonds_at_the_saddle": "C–O 1.82 Å", "log10_prefactor": 12.6}]}, "the_precursor_alone": {"about": "One dose and purge of the precursor on the clean face at 400 °C, in rev-vdW-DF2's simulation.", "gases_given_off_less_taken_up_per_nm2": {"CO(g)": 47, "Ir(EtCp)(CO)2(g)": -23, "cyclo[C(CHCH3)CHCHCHCH](g)": 20, "H2(g)": 19, "C2H2(g)": 0.14}, "left_on_each_nm2": {"CCHCHCCHC*": 2.3, "CCHCHC(C)CHC*": 1.0}, "one_of_its_routes": "Ir(EtCp)(CO)2(g) → Ir(s) + cyclo[C(CHCH3)CHCHCHCH](g) + 2 CO(g) + 1/2 H2(g)", "steps": [{"step": "Ir(EtCp)(CO)2(g) → Ir(EtCp)(CO)2*", "values": "as above"}, {"step": "Ir(EtCp)(CO)2* → Ir(EtCp)(CO)* + CO*", "values": "as above"}, {"step": "Ir(EtCp)(CO)* → Ir(EtCp)* + CO*", "values": "as above"}, {"step": "Ir(EtCp)* → Ir(cyclo[C(CHCH3)CHCHCHCH])* + H*", "values": "as above"}, {"step": "Ir(cyclo[C(CHCH3)CHCHCHCH])* → Ir* + cyclo[C(CHCH3)CHCHCHCH]*", "values": "as above"}, {"step": "cyclo[C(CHCH3)CHCHCHCH]* → cyclo[C(CHCH3)CHCHCHCH](g)", "values": "as above"}, {"step": "CO* → CO(g)", "times": "2", "values": "as above"}, {"step": "2 H* → H2*", "times": "1/2", "values": "as above"}, {"step": "H2* → H2(g)", "times": "1/2", "values": "as above"}, {"step": "Ir* → Ir(s)", "values": "as above"}]}, "by_thermodynamics": {"about": "Each reactant's most favourable overall reaction by itself or with the film, whatever its rate, among the calculated solids and this network's gases, by rev-vdW-DF2's free energy at 300 °C.", "Ir(EtCp)(CO)2": {"reaction": "Ir(EtCp)(CO)2(g) → Ir(s) + 23/4 C(s) + CO2(g) + 9/4 CH4(g)", "electronic energy, and free energy at 200, 300 and 400 °C with each gas at 1 bar, in eV": {"rev-vdW-DF2": [-3.76, -4.97, -5.19, -5.4], "r²SCAN+rVV10": [-3.87, -5.07, -5.3, -5.51], "optB88-vdW": [-3.78, -4.99, -5.21, -5.42], "RPBE": [-2.79, -4.0, -4.22, -4.43]}, "agreement": "The functionals agree on the sign at 300 °C, where they differ by up to 1.08 eV, or 22% of its mean size."}, "CH3OH": {"reaction": "CH3OH(g) → 1/4 CO2(g) + 3/4 CH4(g) + 1/2 H2O(g)", "electronic energy, and free energy at 200, 300 and 400 °C with each gas at 1 bar, in eV": {"rev-vdW-DF2": [-0.68, -0.99, -1.04, -1.09], "r²SCAN+rVV10": [-0.7, -1.01, -1.06, -1.11], "optB88-vdW": [-0.68, -0.99, -1.04, -1.1], "RPBE": [-0.78, -1.09, -1.15, -1.2]}, "agreement": "The functionals agree on the sign at 300 °C, where they differ by up to 0.11 eV, or 10% of its mean size."}}, "decomposition_in_the_gas": {"method": "Single points in Gaussian bases in our DFT code, on PBE0-D3(BJ) structures, for the single steps that a search with the learned potential OrbMol-v2 found likeliest. Saddles have transition-state theory's rates, and bonds that break without one a ceiling, from rejoining at every collision. The rates are for 10 Pa of the vapour in 100 Pa of N2, and are forward ones alone, so less is lost where the products rejoin. Surfaces, chains and routes of several steps aren't counted, and can be far faster. Against 5 measured rates of silanes' and aluminium alkyls' eliminations at high pressure, the rates were off by a mean factor of 18.1 in ωB97M-V, 19.8 in PBE0-D3(BJ) and 86.0 in r²SCAN-D4. As free-energy barriers, in ωB97M-V, 8 differences between them of over 0.2 eV (0.68 on average) were 29% off, and 100% had the right sign. So ωB97M-V missed our pass mark (tenfold, with differences under 50% off and 85% right in sign). No transition metal's rate was checked, nor the slowing at low pressure. These rates aren't in the simulation.", "Ir(EtCp)(CO)2": {"fastest_at_400_°C": "Ir(EtCp)(CO)2 → Ir(EtCp)(CO) + CO", "doubts": ["Some of these results are doubtful; see the notes after them."], "log10 of a ceiling on the calculated channels' forward rate per second at 200, 300 and 400 °C": {"ωB97M-V": [-11.0, -5.8, -2.2], "PBE0-D3(BJ)": [-13.9, -8.2, -4.2], "r²SCAN-D4": [-14.0, -8.2, -4.2], "ωB97M(2)": [-13.7, -8.0, -4.0], "CCSD(T)": [-12.3, -6.9, -3.1]}, "notes_on_the_results": {"doubts": ["The fastest channel, Ir(EtCp)(CO)2 → Ir(EtCp)(CO) + CO, needs a change of spin, so its real rate may be lower by many powers of ten."]}}, "CH3OH": {"fastest_at_400_°C": "CH3OH → CH3 + OH", "log10 of a ceiling on the calculated channels' forward rate per second at 200, 300 and 400 °C": {"ωB97M-V": [-27.2, -20.1, -15.0], "PBE0-D3(BJ)": [-26.3, -19.3, -14.4], "r²SCAN-D4": [-24.5, -17.9, -13.2], "ωB97M(2)": [-27.5, -20.3, -15.2], "CCSD(T)": [-26.8, -19.7, -14.8]}}}}, "simulated_growth": {"about": "Simulated every 25 °C. Growth is the metal's atoms a nm² in the last cycle, and counts from 0.15. It's unlimited, as in chemical vapour deposition, if it's over 30 or if a dose of the precursor by itself still deposits over a quarter as much after 200 to 1,900 s of it, on the shared steps, which lack any traps or routes that this cycle's add. That deposit may then still be changing, by tenfold or more. What one reactant deposits otherwise is named at about that share, and etching is a net loss of the metal. Such rates assume an endless supply of gas. Self-limited growth needn't be saturated, since the cycle may clear the residues that stop a reactant by itself. A window is where growth is self-limited, the metal's share of the deposit is within 9 at.% of the film's, the precursor doesn't go on depositing with its residues, and no foreign solid is named. One is named only if it's favoured at the end of every dose (in unlimited growth, of the precursor's), among the elements and the incomplete set of compounds, nearly all binary, that were calculated. The face also has to hold over one atom a nm² of each of its foreign elements, even if only in whole ligands, so a solid may be favoured within a window too. Of several, the one that gains most for each of its atoms is named, though another may be more stable. Where the cycles swing, and no solid passes that test in all of them, one that passes it in over half of them is named. Wherever growth passed those tests as self-limited, up to five cycles were also run with the precursor's dose 100 times as long, and likewise with that of any co-reactant with Al or Zn. The precursor's part of a deposit is its metal, and that co-reactant's is all the rest. Unless that part was then under 4.5 atoms a nm², or under 7.5 times the usual growth, whole runs followed with the dose 10 and 100 times as long, and one that swings gives its mean. A rise from one length to the next is steep if each usual dose's length adds over 0.15 atoms a nm², and over a quarter of the usual growth. Growth doesn't count as self-limited where that part passes 45 atoms a nm² (80 for the precursor on a metal, with a co-reactant of Si or B, or with one of Al or Zn where the precursor alone deposits under 0.15) with or after a steep rise, even if it then levels off. Where the hundredfold dose gave under 45, but over 13.5 and over 22.5 times the usual growth, a dose 1,000 times as long was run too, which counts only if its own rise is steep. All those runs start from the clean face, which a longer dose can poison sooner, so a rise can be missed. The amounts are given up to 400 °C, and not for the further runs. All four functionals put every checked deposition from a halide, a carbonyl or RuO4 too far uphill, by about half of its enthalpy's mean size, so a lack of growth, or etching, may be false even where they agree.", "doubt": "At 550 to 575 °C in rev-vdW-DF2 the deposit rises in step with the precursor's dose, though the precursor alone deposits almost nothing. That run has only the shared steps, and may crowd the precursor's own O, N or Si differently, so either result may be false. As the precursor lands, a ligand already lets go of much of its hold on the metal, so its binding includes that, and its first barriers aren't those of the whole molecule. Whether a search finds such a form is partly chance, and can make similar precursors' binding differ by over 2 eV. The precursor's carbon has no sink in the model's main runs, so any that stays shuts the face, and limits the growth by assumption. A lack of deposition by the precursor alone, or a window's upper end, is therefore no sign that it's stable. In the other limit, if its carbon can also become graphite with no barrier, which may be too easy, the precursor alone first goes on depositing at 225 °C in rev-vdW-DF2. Only bare C atoms and chains become graphite, so any other fragments can jam the face, and delay that by over 100 K. Growth counts as self-limited at 300 to 325 and 525 °C in rev-vdW-DF2; 325 to 350 °C in optB88-vdW, though it's unlimited at a lower temperature. Only thresholds tell the two apart, so it may still rise in step with the dose. ", "rev-vdW-DF2": {"outcomes": {"50 to 200 °C": "no growth of Ir, with solid C favoured", "225 to 275 °C": "unlimited growth, with solid C favoured", "300 to 325 °C": "self-limited growth, with solid C favoured", "350 to 500 °C": "no growth of Ir, with solid C favoured", "525 °C": "self-limited growth, with solid C favoured", "550 to 575 °C": "growth, with solid C favoured; the deposit rises steeply with a longer dose of Ir(EtCp)(CO)2, to several layers", "600 to 650 °C": "unlimited growth, with solid C favoured"}, "°C": [100, 150, 200, 250, 300, 350, 400], "Ir in a cycle": [0, 0, 0.039, 0.61, 1.1, 0, 0], "Ir from the precursor alone, with no sink for its carbon": [0, 0.0062, 0.027, 0.28, 0.052, 0, 0], "Ir from the precursor alone, if its residues can form solids, and its carbon graphite, with no barrier": [0, 0.0062, 0.029, 0.74, 1.4, 2.1, 43], "atoms a nm² in a cycle with longer doses of Ir(EtCp)(CO)2": {"300 °C, where a longer dose's amounts are still changing": {"times as long": [1, 10, 100], "Ir": [1.1, 1.1, 0]}, "325 °C": {"times as long": [1, 10, 100], "Ir": [0.53, 0, 0]}}, "still_changing_in_the_last_cycle": "250 to 325 °C", "earlier_cycles_that_did_grow_where_the_last_doesn't,_if_ten_or_more": {"350 °C": 51, "375 °C": 22}, "where_the_layer_swings_from_cycle_to_cycle_so_that_the_last_ones'_mean_is_given": "525 to 550 °C", "C left in broken ligands by its first dose": [13, 20, 20, 20, 20, 20, 21], "at_200_°C_where_the_cycles_give_no_growth": {"left_on_each_nm2": {"CCHCHC(C)CHC*": 2.9}, "most_limiting_step": "Ir(cyclo[C(CHCH3)CHCHCHCH])* → Ir* + cyclo[C(CHCH3)CHCHCHCH]*, in the dose and purge of Ir(EtCp)(CO)2. Made ten times faster both ways, it raises the growth a few cycles later from 0.038 to 0.16, the most of 7 tried that pile up no residue. Over the last 20 of 200 more cycles the mean growth is 0.043 with that haste, and 0.028 without. It makes a bare adatom, which real growth may not need."}}, "r²SCAN+rVV10": {"°C": [100, 150, 200, 250, 300, 350, 400], "Ir in a cycle": [0, 0, 0, 0.027, 0.053, 0.0061, 0], "Ir from the precursor alone, with no sink for its carbon": [0.0088, 0, 0, 0.018, 0.029, 0.014, 0], "Ir from the precursor alone, if its residues can form solids, and its carbon graphite, with no barrier": [0.0088, 0, 0, 0.03, 0.16, 8.4, 0.91], "still_changing_in_the_last_cycle": "275 to 350 °C", "earlier_cycles_that_did_grow_where_the_last_doesn't,_if_ten_or_more": {"275 °C": 21, "300 °C": 33, "325 °C": 31, "350 °C": 22}, "where_the_layer_swings_from_cycle_to_cycle_so_that_the_last_ones'_mean_is_given": "600 °C", "C left in broken ligands by its first dose": [13, 15, 20, 20, 20, 20, 21], "at_400_°C_where_the_cycles_give_no_growth": {"left_on_each_nm2": {"CCHCHCCHC*": 3.4, "CCHCHC(C)CHC*": 0.2, "O*": 0.18}, "most_limiting_step": "C2H2* → C2H2(g), in the dose and purge of CH3OH. Its barrier on the bare face is 3.38 eV. Made ten times faster both ways, it raises the growth a few cycles later from 3e-06 to 5.1e-05, the most of 4 tried that pile up no residue. Over the last 20 of 200 more cycles the mean growth is 7.8e-06 with that haste, and 2.5e-07 without."}}, "optB88-vdW": {"outcomes": {"50 to 175 °C": "no growth of Ir, with solid C favoured", "200 to 300 °C": "unlimited growth, with solid C favoured", "325 to 350 °C": "self-limited growth, with solid C favoured", "375 to 525 °C": "no growth of Ir, with solid C favoured", "550 to 650 °C": "unlimited growth, with solid C favoured"}, "°C": [100, 150, 200, 250, 300, 350, 400], "Ir in a cycle": [0.041, 0.055, 0.47, 5.7, 13, 6.5, 0], "Ir from the precursor alone, with no sink for its carbon": [0.026, 0.037, 0.37, 3.9, 9.9, 0, 0], "Ir from the precursor alone, if its residues can form solids, and its carbon graphite, with no barrier": [0.026, 0.037, 0.37, 4.9, 18, 210, 350], "atoms a nm² in a cycle with longer doses of Ir(EtCp)(CO)2": {"325 °C, where a longer dose's amounts are still changing": {"times as long": [1, 10, 100], "Ir": [10, 18, 0]}, "350 °C": {"times as long": [1, 10, 100], "Ir": [6.5, 0, 0]}}, "still_changing_in_the_last_cycle": "75 to 150, 225 to 375 and 550 °C", "earlier_cycles_that_did_grow_where_the_last_doesn't,_if_ten_or_more": {"100 °C": 33, "125 °C": 34, "150 °C": 28, "175 °C": 32, "375 °C": 87, "400 °C": 23}, "C left in broken ligands by its first dose": [11, 17, 19, 19, 19, 20, 21], "at_175_°C_where_the_cycles_give_no_growth": {"left_on_each_nm2": {"CCHCHC(C)CHC*": 2.8}, "most_limiting_step": "None was confirmed. Making Ir(cyclo[C(CHCH3)CHCHCHCH])(CO)2* → Ir(CO)2* + cyclo[C(CHCH3)CHCHCHCH]* ten times faster both ways raises the growth a few cycles later from 0.12 to 1, the most of 8 tried that pile up no residue, but that gain fades. Over the last 20 of 200 more cycles the mean growth is 0.12 with that haste, and 0.1 without. No other step was followed so long."}}, "RPBE": {"outcomes": {"50 to 275 °C": "no growth of Ir, with solid C favoured", "300 to 650 °C": "unlimited growth, with solid C favoured"}, "°C": [100, 150, 200, 250, 300, 350, 400], "Ir in a cycle": [0, 0, 0, 0.0087, 0.24, 1.9, 4.4], "Ir from the precursor alone, with no sink for its carbon": [0, 0, 0, 0, 0.078, 1.1, 4.4], "Ir from the precursor alone, if its residues can form solids, and its carbon graphite, with no barrier": [0, 0, 0, 0, 0.078, 1.1, 6.2], "C left in broken ligands by its first dose": [0, 0.056, 0.37, 1.6, 5.1, 6.5, 1.2], "at_275_°C_where_the_cycles_give_no_growth": {"left_on_each_nm2": {"Ir(EtCp)*": 1.5, "Ir(cyclo[C(CHCH3)CHCHCHCH])*": 0.93, "O*": 0.074}, "most_limiting_step": "Ir(cyclo[C(CHCH3)CHCHCHCH])* → Ir* + cyclo[C(CHCH3)CHCHCHCH]*, in the dose and purge of CH3OH. Made ten times faster both ways, it raises the growth a few cycles later from 0.049 to 0.27, the most of 7 tried that pile up no residue. Over the last 20 of 200 more cycles the mean growth is 0.26 with that haste, and 0.049 without. It makes a bare adatom, which real growth may not need."}}, "rev-vdW-DF2, if every adsorbate crowds every other": {"50 to 75 °C": "no growth of Ir", "100 to 175 °C": "unlimited growth, with solid C favoured", "200 °C": "no growth of Ir, with solid C favoured", "225 to 300 °C": "unlimited growth, with solid C favoured", "325 to 400 °C": "self-limited growth, with solid C favoured", "425 to 450 °C": "no growth of Ir, with solid C favoured", "475 to 650 °C": "unlimited growth, with solid C favoured"}}, "one_simulated_cycle": {"about": "Cycle 100 of rev-vdW-DF2's simulation at 325 °C, on each nm². Only the largest amounts are given.", "doses": [{"dose": "Ir(EtCp)(CO)2", "gases_given_off_less_taken_up": {"CO(g)": 1.1, "Ir(EtCp)(CO)2(g)": -0.53, "cyclo[C(CHCH3)CHCHCHCH](g)": 0.53, "H2(g)": 0.27}, "left_after_its_purge": {"CCHCHCCHC*": 3.1, "CCHCHC(C)CHC*": 0.39}}, {"dose": "CH3OH", "gases_given_off_less_taken_up": {"H2(g)": 0.022, "CH3OH(g)": -0.014, "CO(g)": 0.0068, "HCHO(g)": 0.0062}, "left_after_its_purge": {"CCHCHCCHC*": 3.1, "CCHCHC(C)CHC*": 0.39}}]}, "simulated_window_up_to_400_°C": {"rev-vdW-DF2": "none", "r²SCAN+rVV10": "none", "optB88-vdW": "none", "RPBE": "none", "agreement": "No functional has one.", "rev-vdW-DF2, if every adsorbate crowds every other": "none", "self-limited growth, without the window's other conditions": {"rev-vdW-DF2": "300 to 325 °C", "r²SCAN+rVV10": "none", "optB88-vdW": "325 to 350 °C", "RPBE": "none"}}}